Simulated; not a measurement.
{"formula": "Li4V2(HPO4)3(PO4)", "space_group": "P1", "property": "orbital make-up of the electronic states", "method": {"name": "r²SCAN+U (U = 1 eV on V), with Löwdin's projections of the states", "program": "our DFT code", "known_error": "In our tests on eleven compounds of Cr to Ni, VASP's U, which acts on other orbitals than our DFT code's, gave the d states 1 to 9 points more of the valence edge, in one made the lowest empty state another band's, and moved the d states' centre up by up to 0.4 eV and the anion's p down by up to 0.6 in the five where those were compared, while another choice of orbitals often changes a share by 10 to 60% of itself."}, "notes": ["Our DFT code projects the states on free atoms' orbitals, made orthogonal by Löwdin's method, and our own script averages over energy, so counts and shares are approximate.", "A shell's centre is the mean energy of the middle 80% of its filled states, over all its element's atoms, and its marks are the means around their 10% and 90% points. Its count includes its share of the bonds, so a formally empty shell has one too.", "Energies are from the Fermi level, and states are counted down to −12 eV. A shell may have gaps between its marks, so its centre is a mean and needn't be a level. Weight in a distant band can pull a mark far out, and the centre too.", "The U lowers the filled states of the shell that it acts on and raises the empty ones, so these figures depend on its size.", "Densities of states are of both spins, and are converged to about 5%, except beside narrow peaks and in dips. Those at the Fermi level are averaged over about 0.1 eV, so beside a steep edge they take in its tail.", "The rest of the states lies in shells that aren't named, such as most elements' outer s, or in no orbital, as between the atoms. Most metals' empty p shells aren't projected on, so their neighbours' counts and shares take in part of that weight.", "The remaining notes are on the crystal's structure and ground state.", "r²SCAN+U can choose the wrong magnetic order, or give one to a crystal that really has none."], "caution": "Some of these results are doubtful; see the notes after them.", "structure": {"cell": {"a": 4.878, "b": 7.56, "c": 8.187, "alpha": 90.83, "beta": 91.06, "gamma": 103.16}, "sites": [["Li", "1a", 0, 0, 0], ["Li", "1a", 0.215, 0.3095, 0.7447], ["Li", "1a", 0.498, 0.4662, 0.2203], ["Li", "1a", 0.7403, 0.8342, 0.5241], ["V", "1a", 0.1117, 0.1522, 0.371], ["V", "1a", 0.6183, 0.6503, 0.8734], ["H", "1a", 0.0677, 0.6398, 0.4587], ["H", "1a", 0.1607, 0.6488, 0.227], ["H", "1a", 0.578, 0.1359, 0.8584], ["P", "1a", 0.2446, 0.9122, 0.7194], ["P", "1a", 0.49, 0.8957, 0.2055], ["P", "1a", 0.7332, 0.4092, 0.5364], ["P", "1a", 0.989, 0.3856, 0.021], ["O", "1a", 0.0984, 0.3448, 0.1901], ["O", "1a", 0.1334, 0.9612, 0.5554], ["O", "1a", 0.2354, 0.4931, 0.922], ["O", "1a", 0.2605, 1.0003, 0.1858], ["O", "1a", 0.3429, 0.6984, 0.2797], ["O", "1a", 0.3728, 0.0974, 0.8135], ["O", "1a", 0.468, 0.8008, 0.6971], ["O", "1a", 0.5093, 0.3224, 0.4111], ["O", "1a", 0.6097, 0.4503, 0.6974], ["O", "1a", 0.6146, 0.8541, 0.0448], ["O", "1a", 0.7123, 0.9742, 0.3342], ["O", "1a", 0.7744, 0.5064, 0.0477], ["O", "1a", 0.8635, 0.6064, 0.4593], ["O", "1a", 0.8653, 0.2093, 0.9255], ["O", "1a", 0.9701, 0.3102, 0.5539], ["O", "1a", 1.0048, 0.8149, 0.8254]], "relaxed_in": "r²SCAN+U (U = 1 eV on V)", "starting_structure": "a calculated one from the Materials Project"}, "values": {"filled_shells": {"V 3d": {"electrons_per_atom": 3.2, "centre_eV": -2.1, "lower_mark_eV": -7.2, "upper_mark_eV": -0.2}, "H 1s": {"electrons_per_atom": 0.3, "centre_eV": -10.36, "lower_mark_eV": -11.9, "upper_mark_eV": -6.6}, "P 3p": {"electrons_per_atom": 1.1, "centre_eV": -7.95, "lower_mark_eV": -9.8, "upper_mark_eV": -5.4}, "O 2p": {"electrons_per_atom": 5.0, "centre_eV": -5.78, "lower_mark_eV": -9.2, "upper_mark_eV": -3.5}}, "states_at_the_fermi_level_per_eV_per_atom": 0.3, "mean_states_per_eV_per_atom_in_ranges_from_the_fermi_level": {"−1.5 to 0 eV": 0.12, "−0.3 to 0 eV": 0.12, "0 to 0.3 eV": 0.11, "0 to 1.5 eV": 0.023}, "shares_at_the_fermi_level_percent": {"V 3d": 86, "O 2p": 11, "P 3p": 1, "the rest": 1}, "states_at_the_fermi_level_per_eV_per_atom_of_its_element": {"V 3d": 3.81, "H 1s": 0.002, "P 3p": 0.026, "O 2p": 0.061}}, "ground_state": {"method": "r²SCAN+U", "program": "our DFT code", "energy_above_hull_meV_per_atom": 23, "magnetic_order": "ferromagnetic", "kind_of_order_is_decided_in_this_method": false}, "notes_on_the_results": {"notes": ["What a shell has below the lowest energy that is counted, as in the 2s bands of N, O and F, is left out, so its count can be short. That limit may run through a band here, so the marks and centres of H 1s may depend on it.", "Within 1.5 eV of the Fermi level the density of states, per eV and atom and averaged over about 0.1 eV, is highest (0.30) at the Fermi level. It stays above half of that from −0.13 to +0.13 eV. Within 1.5 eV of the Fermi level it is lowest (0.000) at +1.30 eV.", "The remaining notes are on the crystal's structure and ground state.", "The magnetic order is undecided, since the lowest states are too close to rank with confidence.", "The electrons with a U may settle in several states, and this is the lowest that a search found in this cell.", "The ground state's Fermi level lies about 0.1 eV above a gap of about 0.4 eV, with 1 electron between them for every 29 atoms, and about 0.1 eV below a gap of about 2.4 eV, with 1 hole between them for every 29 atoms. A functional without exact exchange, or a high symmetry, can spread out a carrier that the real crystal traps.", "The crystal comes out as a metal with its U, which suits insulators: a U favours moments, and an order of charges or orbitals that would open a gap can be missed."]}, "run_times": {"this_property": ["Our DFT code, r²SCAN+U single point with density of states (29 atoms, 200 k-points, 1,008-point k-mesh for the density of states, spin-polarised): 16 min on 16 vCPUs (Intel Xeon)."]}}